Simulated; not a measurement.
{"formula": "TiAsO4", "space_group": "Cm", "property": "effective masses", "method": {"name": "r²SCAN+U without spin–orbit coupling or phonons, as the bare bands' conductivity masses, averaged over each edge's carriers at 300 K", "program": "The DFT code and BoltzTraP2 26.3.1", "known_error": "We have no test on bands as narrow as its electrons', whose masses depend strongly on the functional and the U, and whose real carriers often hop as small polarons."}, "notes": ["A carrier's mass is the harmonic mean over directions.", "The distance to the next band is the least at one k-point, among the states within 0.1 eV of the edge.", "Coordinates of k are in the reciprocal axes of the conventional cell.", "The remaining notes are on the crystal's structure and ground state.", "In our tests on oxides, the gap in r²SCAN with a U missed measured ones by 0.5 eV on average, and was about as often too wide as too narrow."], "caution": "Some of these results are doubtful; see the notes after them.", "values": {"electron_mass_mₑ": 5.5, "electron_masses_by_direction_mₑ": {"along b": 3.7, "at 3° from a": 4.1, "at 3° from the normal to the ab plane": 27}, "electron_density_of_states_mass_mₑ": 9.1, "effective_density_of_conduction_states_at_300_K_per_cm3": 6.9e+20, "conduction_bottom_at": "near k = (0, 0.25, 0)", "distance_to_the_next_conduction_band_eV": 0.02, "hole_mass_mₑ": 2.9, "hole_masses_by_direction_mₑ": {"along b": 2.3, "at 9° from a": 2.4, "at 9° from the normal to the ab plane": 6.0}, "hole_density_of_states_mass_mₑ": 4.9, "effective_density_of_valence_states_at_300_K_per_cm3": 2.8e+20, "valence_top_at": "zone-boundary point k = (0, 0, 0.5)", "distance_to_the_next_valence_band_eV": 0.01}, "structure": {"cell": {"a": 8.285, "b": 6.363, "c": 6.348, "beta": 110.56}, "sites": [["Ti", "2a", 0, 0, 0], ["Ti", "2a", 0.4617, 0, 0.175], ["As", "2a", 0.5403, 0, 0.7558], ["As", "2a", 0.9125, 0, 0.4255], ["O", "2a", 0.0339, 0, 0.699], ["O", "2a", 0.2392, 0, 0.1412], ["O", "2a", 0.7039, 0, 0.3878], ["O", "2a", 0.76, 0, 0.8801], ["O", "4b", 0.476, 0.3082, 0.2851], ["O", "4b", 0.4909, 0.1842, 0.9408]], "relaxed_in": "r²SCAN+U (U = 1.4 eV on Ti)", "starting_structure": "a calculated one from the Alexandria database"}, "ground_state": {"method": "r²SCAN+U", "program": "dft", "energy_above_hull_meV_per_atom": 64, "magnetic_order": "none"}, "notes_on_the_results": {"notes": ["HSE06 puts the valence top near k = (0.06, 0.38, 0.46), so the holes' masses may differ from these."]}, "run_times": {"this_property": ["r²SCAN+U single point with band energies, 5 runs (12 atoms, 245 k-points): from 13 s (bands at 114 k-points) to 25 s (bands at 320 k-points) on 16 vCPUs (AMD EPYC), summing to 96 s.", "BoltzTraP2, band interpolation and Boltzmann transport (12 atoms, 7 bands, 521 irreducible k-points): 14 s on 4 vCPUs (AMD EPYC).", "Together these used 27 vCPU-minutes."]}}